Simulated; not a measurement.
{"formula": "Pt2ZrIn", "space_group": "Pmmn", "property": "optical response and colour of a metal", "method": {"name": "r²SCAN", "program": "dft", "known_error": "In our tests on 21 metals, its reflectance near 633 nm missed the measured one by 4 percentage points in the median, but by 19 to 28 in copper, TiN and AuAl₂, and in an earlier test by 38 in VN."}, "notes": ["The spectrum is that of independent particles, without local fields or spin–orbit coupling. The free electrons' damping isn't calculated, but taken as 0.1 eV. The transitions between bands are smeared by 0.1 eV, and their lifetimes, which would smooth peaks and dips, are left out.", "A reflectance is a flat surface's at normal incidence, and the colour is that of its mirror reflection in daylight. They and ε are means over polarisations. The film is free-standing and has that mean ε, and the sunlight is AM1.5G. The sphere is far smaller than the wavelength, and a value for a range is a mean over photon energy.", "The lowest plasmon is taken as the first energy at which ε₁ rises through zero with an ε₂ under 2, or under 5 if that zero is sharp. The strongest peak of energy loss can lie far higher. Over 8 eV ε₁ often grazes zero, so the plasmon can be many eV wide, and another zero could have counted. Its energy hasn't been tested against measurement."], "structure": {"origin_choice": 2, "cell": {"a": 4.891, "b": 5.917, "c": 4.937}, "sites": [["Pt", "4e", 0.25, 0.5016, 0.2005], ["Zr", "2a", 0.25, 0.25, 0.7058], ["In", "2b", 0.25, 0.75, 0.7104]], "relaxed_in": "r²SCAN", "starting_structure": "a calculated one from the Alexandria database"}, "values": {"unscreened_plasma_energy_of_free_electrons_eV": 4.08, "least_unscreened_plasma_energy_over_polarisations_eV": 3.27, "polarisation_of_plasmon_and_onset": "along a", "lowest_plasmon_eV": 12.95, "interband_onset_eV": null, "reflectance_percent": {"450 nm": 47, "550 nm": 49, "633 nm": 52, "650 nm": 52}, "permittivity_at_633_nm": {"ε1": 3.2, "ε2": 21}, "interband_ε2": {"0.5 eV": 52, "0.75 eV": 40, "1 eV": 26, "1.25 eV": 22, "1.5 eV": 22, "2 eV": 20, "3 eV": 14, "5 eV": 12}, "colour_CIELAB": {"L*": 76, "a*": 1, "b*": 2, "C*": 2}, "sunlight_absorbed_by_an_opaque_piece_percent": 45, "daylight_through_a_10_nm_film_percent": 24, "width_of_hyperbolic_range_eV": 0.0, "absorption_of_a_small_sphere_in_water_um2_per_um3": {"400 to 700 nm": 14, "700 to 1350 nm": 5.7}, "mean_interband_ε2_from_800_to_2500_nm": 31}, "ground_state": {"method": "r²SCAN", "program": "dft", "energy_above_hull_meV_per_atom": 57, "magnetic_order": "none"}, "notes_on_the_results": {"notes": ["The free electrons' plasma energy is 4.08 eV (4.6 along a, 3.3 along b and 4.3 along c). The plasmon is given for light polarised along a, where the crystal conducts best. That polarisation's ε₁ first rises through zero at 1.81 eV, but with an ε₂ of 15 that is too damped to count as a plasmon. The lowest zero that is sharp, or has little loss, is the plasmon at 12.95 eV.", "For light polarised along a, the ε₂ of the transitions between bands is already over 1 at 0.3 eV, the lowest energy that is looked at, so no onset is given. A clear window, in which it stays under 1 just above the plasmon, is looked for only where the plasmon lies under 5 eV.", "At 633 nm, by axis, ε is 1.4 + 14i along a, 7.9 + 22i along b and 0.36 + 26i along c. Depending on the polarisation, it reflects 47% along a, 51% along b and 58% along c, a contrast of 11 points.", "The absorption of a small sphere of it in water has no strong, clear peak between 0.5 and 5 eV, but rises to 43 μm² per μm³ by 5 eV. The sphere's plasmon needs ε₁ near −3.5 and a small ε₂.", "From 4.02 eV to 5.11 eV, ε₁ is negative for one polarisation and positive for another, and that is the widest of several such stretches. But to count as hyperbolic it has to be larger in size than ε₂ in both, and no such range is 0.05 eV wide. Within that stretch it comes nearest at 4.64 eV, where ε is 1.6 + 12i along a, −1.8 + 11i along b and 1.0 + 12i along c."]}, "run_times": {"this_property": ["r²SCAN single point with independent-particle optics (8 atoms, 420 k-points, 210-point k-mesh for the optics, 135 bands, k·p interpolation between the k-points): 51 s on 4 vCPUs (AMD EPYC)."]}}